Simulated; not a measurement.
{"material": "amorphous SiO₂/largely crystalline HfO₂ with an oxide layer of 75% Ge and 25% Sr", "family": "dipole layers between amorphous silica and largely crystalline hafnia", "design": {"dopant": "Ge", "codopant": "Sr", "share": 25}, "added_cations_1e14_per_cm2": {"Ge": 5.44, "Sr": 1.81}, "method": "Learned potentials made this structure. NEP89 quenched the two films, and PET-MAD relaxed them, and then, with every mass set to 25 u, melted the middle of the stack at 5000 K, held it at 3200 K for 4.5 ps, cooled it to 1400 K in 9 ps and then to 100 K, and relaxed it. r²SCAN at 500 eV (PAW, Γ point, dipole correction) then relaxed it for up to 12 steps, towards 0.12 eV/Å. Atoms tagged 0 stayed where the potentials put them, and those tagged 2 moved as one body. The undoped stacks' and crystalline oxides' values were calculated beforehand in the DFT code, with the same PAW files. A threshold shift is the vacuum step of a blank, which is the same stack with a layer of HfO₂, less this stack's.", "check_against_measurements": "This method missed its check: for six elements, differences between mean shifts were 0.32 V off, where 0.25 was allowed and predicting no change gives 0.44. That supports a large change's direction, and not its size. The other quantities are unchecked. No measured shift was compared for Ge. Measured with Sr alone, in other stacks: the most negative of five caps of unknown dose (Kirsch et al., Applied Physics Letters, 2008), whose shifts were 0.25 to 0.6 V in size (Sivasubramani et al., VLSI Symposium 2007).", "limits": "There is no silicon channel, gate metal or fixed charge, and the layer was put at the interface by hand. The potentials have no explicit long-range electrostatics. PET-MAD's energies favour large dipoles more than r²SCAN's do, so it probably exaggerates differences between layers. The slab's free faces can set its gap. The melt's height is fixed by an assumed volume for each oxide, which the added thickness mostly repeats.", "note": "This is one small glass. Its step scatters from glass to glass by 0.6 to 1.2 V, depending on the layer, so only the mean of many is a prediction. A state's shares are as the DFT code divides it among the atoms, and another division would give other shares.", "zero_of_the_shifts": "The blank only adds HfO₂ to HfO₂, which should shift nothing, yet its vacuum step lies 0.26 ± 0.05 V from that of the stack with no layer, for an unknown cause. So the zero of these shifts is unsure by about that much, and those from the blank were mostly more negative than the measured ones.", "threshold_shift_of_all_cells_V": {"mean": -0.5, "standard_error": 0.07, "cells": 128, "mean_from_the_stack_with_no_layer": -0.235}, "r2SCAN": {"vacuum_step_hafnia_less_silica_eV": -2.106, "slab_gap_eV": 3.304, "highest_filled_state_shares": {"Si": 0.05, "O": 0.94, "Hf": 0.0, "Ge": 0.0, "Sr": 0.01}, "lowest_empty_state_shares": {"Si": 0.01, "O": 0.53, "Hf": 0.28, "Ge": 0.15, "Sr": 0.03}, "threshold_shift_V": 0.311, "largest_force_left_eV_per_angstrom": 0.13, "dopants": {"Ge": {"effective_coordination_number": 4.02, "oxygen_bond_angstrom": 1.767, "share_of_its_oxygens_on_Si": 0.15, "share_of_its_oxygens_on_Hf": 0.6}, "Sr": {"effective_coordination_number": 4.9, "oxygen_bond_angstrom": 2.519, "share_of_its_oxygens_on_Si": 0.33, "share_of_its_oxygens_on_Hf": 0.33}}, "Si_O_Si_bridges": 45, "oxygens_on_one_Si": 6, "O_O_bonds": 0}, "structure_from_the_learned_potentials": {"cell_angstrom": [10.5, 10.5, 29.0], "elements": "Si O O Si O O Si O O O O O O O O O O O Si Si O Si O O O O Si Si O O Si O O Si Si O Si O Si Si O O O O Si Si O O O O O O O Si Si O O O Si Si Si O O Si O O O Si O O O Si O O O O Hf O O O O Hf O O O O Hf O O O O O O Hf O Hf O O Hf O O O O Hf Hf Hf Hf Hf O Hf Hf Hf Hf O Hf Hf Hf O Hf O O O O Hf O Hf O O O O O O O O O O Hf O O Hf O Hf O O O O O Ge Sr O O O O Ge O O Sr O Ge Ge O O Ge O O Ge", "tags": "0010011010001101100100001001101110110010011110000110110111001001011101011112112111121122221212222122122211212111212211221112211122121222112221121111111111111111111111", "positions_angstrom": [[9.808, 4.388, 6.057], [6.827, 3.411, 7.851], [9.568, 6.561, 12.128], [0.954, 9.727, 6.504], [6.502, 7.398, 5.508], [4.786, 6.752, 10.03], [2.997, 4.494, 9.209], [2.878, 5.903, 8.413], [8.593, 7.474, 9.85], [0.759, 0.532, 5.518], [5.803, 4.938, 6.06], [9.678, 7.114, 7.512], [5.957, 5.063, 15.483], [4.564, 0.691, 11.564], [9.866, 4.404, 7.672], [2.971, 8.352, 9.194], [9.819, 1.353, 11.888], [4.779, 7.23, 7.345], [6.358, 0.833, 6.492], [8.73, 0.317, 11.263], [8.28, 4.0, 5.662], [10.03, 7.358, 5.949], [0.396, 3.266, 5.564], [7.738, 0.859, 7.391], [6.445, 4.468, 10.232], [0.888, 8.255, 5.823], [6.811, 3.658, 6.254], [9.958, 6.977, 10.618], [2.344, 9.876, 11.269], [4.859, 0.7, 7.208], [0.125, 4.28, 9.092], [4.806, 6.001, 12.614], [5.915, 2.96, 12.254], [3.263, 0.778, 7.643], [5.839, 3.431, 9.118], [3.225, 4.808, 10.792], [3.914, 7.117, 8.688], [10.159, 9.804, 7.526], [5.884, 1.574, 11.354], [6.037, 6.415, 6.703], [4.265, 3.652, 8.67], [4.225, 0.217, 17.872], [5.955, 1.969, 9.786], [1.633, 3.763, 8.851], [3.911, 6.187, 11.315], [0.844, 1.93, 6.369], [7.196, 6.24, 7.862], [6.655, 10.052, 5.511], [10.175, 5.834, 5.382], [2.197, 1.917, 11.568], [0.08, 5.71, 9.844], [2.39, 1.992, 6.932], [0.559, 8.157, 10.505], [3.06, 0.83, 10.862], [7.415, 8.677, 5.905], [9.914, 1.862, 14.83], [10.066, 3.222, 10.158], [3.214, 0.886, 9.244], [9.21, 0.554, 8.038], [8.287, 7.394, 8.28], [9.884, 2.981, 11.742], [6.299, 2.237, 5.648], [8.869, 8.301, 5.261], [2.153, 8.417, 10.613], [10.222, 1.77, 7.569], [7.146, 5.562, 12.55], [7.205, 0.694, 11.654], [6.939, 4.162, 11.759], [7.6, 8.695, 7.548], [8.976, 0.285, 9.649], [2.43, 9.941, 7.172], [8.448, 6.221, 13.278], [2.522, 7.918, 19.539], [4.358, 7.24, 14.874], [6.199, 6.074, 20.153], [6.205, 9.008, 23.728], [4.592, 1.376, 19.498], [7.646, 8.308, 18.577], [2.706, 9.011, 23.73], [0.888, 10.285, 18.15], [9.926, 8.065, 16.802], [9.357, 9.26, 18.241], [3.371, 2.834, 19.391], [4.451, 6.606, 21.725], [9.323, 3.415, 16.594], [4.8, 4.971, 18.327], [4.449, 2.608, 23.301], [9.703, 6.57, 23.686], [0.953, 9.33, 21.916], [2.703, 3.756, 23.739], [6.973, 2.288, 16.047], [6.2, 1.315, 23.672], [0.78, 6.082, 15.075], [2.703, 10.445, 22.196], [0.945, 1.36, 21.716], [6.205, 10.446, 22.199], [4.449, 1.355, 21.716], [7.846, 5.061, 18.184], [9.704, 10.45, 22.202], [9.705, 9.013, 23.734], [9.69, 5.397, 20.106], [4.454, 9.328, 21.91], [7.953, 1.359, 21.72], [4.455, 7.862, 23.306], [0.784, 1.283, 19.579], [7.845, 1.364, 19.549], [0.95, 2.608, 23.306], [2.689, 4.06, 17.95], [6.198, 3.757, 23.729], [0.958, 6.616, 19.668], [8.014, 6.634, 19.544], [10.478, 4.055, 14.88], [7.956, 7.862, 23.307], [1.749, 3.412, 15.931], [6.201, 5.196, 22.205], [2.702, 5.197, 22.212], [4.36, 6.507, 19.486], [6.31, 2.481, 18.81], [0.954, 7.864, 23.311], [9.701, 1.317, 23.677], [3.647, 4.251, 14.106], [9.942, 7.887, 19.596], [6.264, 0.209, 20.121], [9.703, 5.2, 22.213], [7.956, 6.608, 21.724], [2.73, 9.466, 18.29], [9.578, 0.086, 20.015], [4.349, 7.886, 17.815], [7.954, 4.082, 21.919], [7.957, 9.331, 21.914], [2.72, 5.38, 19.998], [2.703, 6.569, 23.682], [0.834, 5.36, 18.11], [2.699, 1.315, 23.667], [0.952, 4.083, 21.924], [6.206, 6.566, 23.677], [6.21, 4.002, 17.165], [2.987, 5.644, 16.728], [4.448, 4.079, 21.914], [7.951, 2.61, 23.306], [9.7, 3.759, 23.738], [9.781, 4.084, 18.397], [9.411, 2.62, 19.716], [0.949, 6.611, 21.728], [8.585, 0.71, 17.618], [0.113, 8.966, 14.358], [8.036, 10.37, 15.003], [3.542, 7.185, 16.396], [1.269, 0.799, 13.425], [3.412, 1.332, 14.679], [1.016, 2.834, 18.409], [8.369, 3.475, 11.946], [4.278, 3.066, 16.726], [0.565, 7.698, 15.557], [2.156, 8.361, 16.363], [8.92, 5.151, 14.363], [5.447, 0.44, 15.666], [8.06, 7.65, 14.005], [3.305, 2.957, 15.22], [8.616, 1.614, 15.966], [0.309, 3.535, 12.949], [2.752, 7.288, 11.614], [8.863, 9.211, 13.944], [9.019, 9.506, 12.197], [2.669, 0.23, 20.002], [4.768, 5.579, 14.305]]}, "structure_after_r2SCAN": {"cell_angstrom": [10.5, 10.5, 29.0], "elements": "Si O O Si O O Si O O O O O O O O O O O Si Si O Si O O O O Si Si O O Si O O Si Si O Si O Si Si O O O O Si Si O O O O O O O Si Si O O O Si Si Si O O Si O O O Si O O O Si O O O O Hf O O O O Hf O O O O Hf O O O O O O Hf O Hf O O Hf O O O O Hf Hf Hf Hf Hf O Hf Hf Hf Hf O Hf Hf Hf O Hf O O O O Hf O Hf O O O O O O O O O O Hf O O Hf O Hf O O O O O Ge Sr O O O O Ge O O Sr O Ge Ge O O Ge O O Ge", "tags": "0010011010001101100100001001101110110010011110000110110111001001011101011112112111121122221212222122122211212111212211221112211122121222112221121111111111111111111111", "positions_angstrom": [[9.808, 4.388, 6.057], [6.827, 3.411, 7.851], [9.554, 6.562, 12.135], [0.954, 9.727, 6.504], [6.502, 7.398, 5.508], [4.779, 6.724, 10.021], [2.979, 4.48, 9.179], [2.878, 5.903, 8.413], [8.591, 7.457, 9.85], [0.759, 0.532, 5.518], [5.803, 4.938, 6.06], [9.678, 7.114, 7.512], [5.767, 4.894, 15.368], [4.494, 0.717, 11.569], [9.866, 4.404, 7.672], [2.974, 8.347, 9.198], [9.736, 1.298, 11.828], [4.779, 7.23, 7.345], [6.358, 0.833, 6.492], [8.636, 0.279, 11.207], [8.28, 4.0, 5.662], [10.03, 7.358, 5.949], [0.396, 3.266, 5.564], [7.738, 0.859, 7.391], [6.416, 4.456, 10.199], [0.888, 8.255, 5.823], [6.811, 3.658, 6.254], [9.95, 6.956, 10.618], [2.33, 9.85, 11.265], [4.859, 0.7, 7.208], [0.113, 4.261, 9.084], [4.794, 5.854, 12.539], [5.865, 2.952, 12.227], [3.263, 0.778, 7.643], [5.827, 3.413, 9.097], [3.166, 4.787, 10.762], [3.914, 7.117, 8.688], [10.159, 9.804, 7.526], [5.826, 1.567, 11.332], [6.037, 6.415, 6.703], [4.265, 3.652, 8.67], [3.932, 0.086, 17.626], [5.928, 1.952, 9.768], [1.616, 3.746, 8.83], [3.883, 6.146, 11.275], [0.844, 1.93, 6.369], [7.196, 6.24, 7.862], [6.655, 10.052, 5.511], [10.175, 5.834, 5.382], [2.074, 1.878, 11.532], [0.067, 5.671, 9.872], [2.39, 1.992, 6.932], [0.564, 8.122, 10.507], [2.999, 0.825, 10.853], [7.415, 8.677, 5.905], [9.75, 1.738, 14.67], [10.019, 3.175, 10.1], [3.201, 0.882, 9.244], [9.21, 0.554, 8.038], [8.287, 7.394, 8.28], [9.825, 2.919, 11.673], [6.299, 2.237, 5.648], [8.869, 8.301, 5.261], [2.154, 8.392, 10.61], [10.222, 1.77, 7.569], [7.128, 5.528, 12.469], [7.125, 0.656, 11.638], [6.902, 4.13, 11.711], [7.6, 8.695, 7.548], [8.912, 0.252, 9.616], [2.43, 9.941, 7.172], [8.384, 6.2, 13.219], [2.22, 7.685, 19.244], [4.019, 6.945, 14.731], [5.874, 6.095, 19.837], [5.885, 8.759, 23.461], [4.324, 1.178, 19.254], [7.4, 8.144, 18.232], [2.387, 8.762, 23.462], [0.628, 10.099, 17.88], [9.733, 7.829, 16.538], [9.127, 9.044, 17.944], [2.959, 2.534, 19.224], [4.132, 6.357, 21.458], [9.008, 3.252, 16.383], [4.618, 4.587, 18.268], [4.13, 2.359, 23.034], [9.383, 6.32, 23.419], [0.634, 9.081, 21.649], [2.383, 3.507, 23.472], [6.711, 2.069, 15.834], [5.881, 1.066, 23.405], [0.864, 5.941, 14.93], [2.384, 10.196, 21.929], [0.626, 1.111, 21.449], [5.886, 10.197, 21.932], [4.129, 1.106, 21.449], [7.541, 4.853, 17.999], [9.385, 10.201, 21.935], [9.385, 8.764, 23.467], [9.379, 5.192, 19.859], [4.134, 9.079, 21.643], [7.634, 1.11, 21.453], [4.135, 7.613, 23.039], [0.495, 1.06, 19.322], [7.57, 1.07, 19.306], [0.631, 2.359, 23.039], [2.389, 3.811, 17.816], [5.878, 3.508, 23.462], [0.669, 6.376, 19.383], [7.708, 6.487, 19.269], [10.32, 3.937, 14.785], [7.636, 7.613, 23.04], [1.596, 3.325, 15.782], [5.882, 4.947, 21.938], [2.382, 4.948, 21.945], [4.015, 6.27, 19.132], [6.049, 2.22, 18.594], [0.634, 7.615, 23.044], [9.382, 1.068, 23.41], [3.481, 4.038, 13.94], [9.667, 7.671, 19.312], [5.947, -0.046, 19.862], [9.384, 4.95, 21.946], [7.637, 6.359, 21.457], [2.474, 9.294, 18.074], [9.3, -0.174, 19.756], [4.182, 7.854, 17.588], [7.634, 3.833, 21.652], [7.638, 9.082, 21.647], [2.375, 5.113, 19.766], [2.384, 6.32, 23.415], [0.47, 5.099, 17.839], [2.38, 1.066, 23.4], [0.633, 3.834, 21.657], [5.887, 6.317, 23.41], [5.986, 3.768, 17.02], [2.793, 5.741, 17.201], [4.129, 3.83, 21.647], [7.632, 2.361, 23.039], [9.381, 3.51, 23.471], [9.447, 3.852, 18.219], [9.11, 2.36, 19.512], [0.63, 6.362, 21.461], [8.356, 0.523, 17.388], [-0.022, 8.843, 14.179], [7.875, 10.267, 14.825], [3.293, 7.069, 16.267], [1.118, 0.601, 13.31], [3.206, 1.124, 14.547], [0.681, 2.605, 18.151], [8.314, 3.413, 11.888], [4.023, 2.899, 16.574], [0.428, 7.537, 15.332], [1.959, 8.272, 16.129], [8.864, 5.187, 14.351], [5.256, 0.161, 15.501], [7.89, 7.608, 13.901], [3.118, 2.753, 15.055], [8.389, 1.469, 15.746], [0.221, 3.495, 12.885], [2.77, 7.277, 11.62], [8.732, 9.128, 13.799], [8.929, 9.434, 12.072], [2.379, -0.027, 19.772], [4.6, 5.347, 14.177]]}, "run_times": ["melt and quench of 2 cells with the learned potential PET-MAD, 64 runs (166 atoms): 2,012 to 7,295 s each on 4 vCPUs (AMD EPYC, Intel Xeon).", "r²SCAN relaxation, 128 runs (166 atoms): 103 to 1,021 s each on 16 vCPUs (AMD EPYC, Intel Xeon).", "HSE06 single point, 4 runs (166 atoms): 735 to 802 s each on 16 vCPUs (AMD EPYC, Intel Xeon)."]}